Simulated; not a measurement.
{"formula": "Tm3Fe4Ge4", "space_group": "Immm", "property": "Bader charges", "method": {"name": "r²SCAN, with Bader's analysis of the density", "program": "our DFT code", "known_error": "In our tests on ten compounds of lanthanides with 4f in the core, our DFT code's charge on the lanthanide was 0.03 to 0.08 e higher than VASP's, and no other element's differed by more."}, "notes": ["Sites are numbered by element in the order of the structure's list, and are given only where an element's atoms differ by 0.05 e or more.", "A Bader charge is not an oxidation state: in a salt it's usually smaller, and in an alloy it also counts how the atoms share the space.", "Our own script averages the atoms' charges, and gives any maximum of the density on a bond between two like atoms of a non-metal or metalloid to those atoms.", "Electrons between the atoms, as in an electride, count as an atom's unless the density has a maximum there.", "The remaining notes are on the crystal's structure and ground state.", "Tm is calculated as trivalent, with its 4f electrons held in the core, so their moment and levels are left out. Its PAW file is pslibrary's, regenerated with an added f projector that was set by agreement with VASP.", "r²SCAN puts the magnetic metals Cr, Fe and Co too low in energy beside many of their compounds, so one that has been made can seem unstable, most of all where that element is among its competing phases.", "r²SCAN can give a metal moments that are too large, or that the real one lacks, and can choose the wrong order."], "structure": {"cell": {"a": 4.139, "b": 6.775, "c": 13.409}, "sites": [["Tm", "2a", 0, 0, 0], ["Tm", "4j", 0.5, 0, 0.3725], ["Fe", "8l", 0, 0.3218, 0.3273], ["Ge", "4h", 0, 0.1952, 0.5], ["Ge", "4i", 0, 0, 0.2227]], "relaxed_in": "r²SCAN", "starting_structure": "a calculated one from the Materials Project"}, "values": {"mean_charges_e": {"Tm": 1.56, "Fe": -0.02, "Ge": -1.15}, "charges_of_unlike_sites_e": {"Tm1": 1.64, "Tm2": 1.52, "Ge1": -1.3, "Ge2": -1.0}, "mean_basin_volumes_Å3": {"Tm": 15.2, "Fe": 14.2, "Ge": 21.4}}, "ground_state": {"method": "r²SCAN", "program": "our DFT code", "energy_above_hull_meV_per_atom": 26, "magnetic_order_without_4f_moments": "antiferromagnetic"}, "run_times": {"this_property": ["Our DFT code, r²SCAN single point with Bader charges (22 atoms, 240 k-points, spin-polarised): 1.7 min on 16 vCPUs (AMD EPYC)."]}}